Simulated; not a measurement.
{"material": "amorphous Zr₅₂Cu₄₈", "family": "amorphous metals", "design": {"base": "Cu", "second": "Zr", "second_percent": 52, "third": null, "third_percent": 0, "fourth": null, "fourth_percent": 0}, "nominal_atomic_percent": {"Cu": 48.0, "Zr": 52.0}, "method": "One cell of this glass, which learned potentials quenched from the melt and DFT then relaxed. One cell's values scatter about the glass's. So fast a quench leaves more disorder than a real glass has, and the composition may really crystallise or unmix. VASP then calculated the cells in r²SCAN at one k-point, without spin. A cell counts as relaxed if no force is over 0.15 eV/Å. For the moduli, our DFT code relaxed the atoms of this cell further, to a tolerance of 0.01 eV/Å, in r²SCAN at one k-point, at VASP's volume and with spin treated as in VASP. No atom moved by more than 0.09 Å. Our DFT code then relaxed the atoms again under each of six strains, at ±1%. A cell gives no moduli if an atom then moves by over 0.15 Å. One k-point is coarse for a metal, so a finer mesh could move the moduli either way. The moduli are Voigt's averages, an upper bound. Neighbours are counted within the mean of their solid-angle shells, and their means are over the atoms. The mean bond length averages each kind of bond's median. The formation energy is from the elements' crystals and molecules, whose runs had their own cutoff and k-meshes, with no correction.", "check_against_measurements": {"summary": "Against measurements on amorphous metals, this method's mean error, and its root-mean-square error in a change, were: density 3% high and 9% (31 cases); Young's modulus 9% low and 17% (58 cases, and 2 with no value). Over amorphous materials of all sorts, they were 1% high and 2% for 50 bond lengths, and 1% high and 13% for 53 coordination numbers. No formation energy or thermal conductivity was compared. Magnetisations were compared almost only for alloys rich in Fe, Co and Ni. The spins start parallel, so a dilute alloy can keep a moment here and really be no ferromagnet, as Co₄₅Y₅₅ did, with 0.12 T. Moduli for which DFT relaxed the atoms under strain, as here, weren't compared with measurements. In those that were, a learned potential proposed how the atoms shift, which relaxes them less fully, and so gives stiffer values. So this record's method is probably further below measured moduli, on average, than that comparison shows.", "properties": {"density": {"bar": "missed, with an error in a change of 9%, against a bar of 5.5% and 80% for predicting no change", "least_change_taken_as_resolved": "10%"}, "Young's modulus": {"bar": "unchecked", "least_change_taken_as_resolved": "22%"}}}, "atoms_in_the_cell": {"Cu": 48, "Zr": 52}, "density_g_per_cm3": 7.332, "youngs_modulus_gpa": 58.265, "mean_coordination": 12.14, "mean_bond_length_angstrom": 2.937, "formation_energy_ev_per_atom": -0.044, "bulk_modulus_gpa": 116.402, "shear_modulus_gpa": 20.566, "failures": [], "structure_from_the_learned_potential": {"cubic_cell_side_angstrom": 12.081, "positions_angstrom": {"Cu": [[0.873, 11.613, 11.856], [10.674, 6.361, 5.603], [9.487, 0.325, 11.539], [8.364, 6.071, 10.876], [0.485, 4.422, 10.447], [5.688, 0.281, 4.693], [6.523, 11.845, 6.972], [10.264, 9.432, 8.391], [11.805, 10.97, 4.845], [5.897, 1.378, 1.735], [6.099, 7.318, 6.769], [0.181, 4.964, 6.791], [9.954, 2.777, 1.741], [3.907, 5.717, 10.506], [4.905, 3.802, 4.651], [7.62, 3.22, 1.686], [4.316, 2.078, 12.03], [10.447, 7.401, 10.345], [11.201, 0.682, 1.406], [0.07, 9.29, 10.419], [5.271, 9.213, 1.397], [6.055, 11.2, 2.617], [4.457, 4.944, 7.137], [6.685, 7.564, 0.1], [9.197, 8.01, 0.261], [0.21, 5.152, 4.107], [3.76, 11.273, 3.78], [1.936, 10.185, 4.914], [6.357, 4.717, 11.617], [11.67, 7.827, 0.422], [6.89, 4.936, 3.735], [9.887, 4.406, 6.83], [6.008, 7.212, 2.744], [9.394, 2.046, 9.647], [0.447, 9.065, 3.181], [2.87, 2.08, 7.684], [8.909, 3.765, 11.671], [10.84, 11.865, 6.941], [7.009, 1.854, 8.611], [2.917, 4.69, 3.152], [7.636, 4.058, 9.371], [10.116, 10.277, 3.37], [1.922, 1.464, 0.84], [1.352, 0.212, 7.991], [7.914, 9.316, 6.978], [3.626, 8.8, 5.976], [9.723, 9.997, 10.706], [11.586, 3.083, 5.427]], "Zr": [[5.256, 2.109, 6.647], [4.565, 6.379, 4.801], [3.691, 11.522, 6.608], [7.077, 1.832, 11.371], [7.104, 4.561, 6.528], [5.144, 4.024, 1.885], [7.809, 8.564, 9.919], [5.467, 9.567, 8.137], [8.418, 0.317, 1.978], [1.995, 9.257, 0.588], [5.886, 9.572, 4.825], [3.323, 8.748, 3.157], [0.646, 2.904, 2.74], [11.09, 5.186, 0.664], [3.592, 1.76, 3.301], [2.182, 1.546, 10.193], [10.459, 1.099, 4.09], [1.545, 6.915, 10.905], [1.308, 7.274, 5.358], [11.401, 11.821, 9.625], [8.856, 6.835, 7.697], [3.205, 7.444, 8.143], [1.289, 0.977, 5.425], [7.337, 2.249, 4.172], [8.332, 11.569, 8.882], [2.183, 4.615, 8.655], [11.949, 2.497, 8.068], [6.063, 6.316, 9.271], [8.379, 11.31, 5.169], [2.569, 10.399, 9.729], [9.686, 4.367, 3.959], [2.306, 3.873, 5.597], [10.533, 7.355, 2.95], [1.228, 11.618, 2.634], [8.986, 1.946, 6.846], [5.11, 0.091, 9.665], [10.753, 10.227, 0.903], [0.947, 9.832, 7.32], [12.031, 7.127, 8.234], [4.848, 3.334, 9.637], [4.613, 8.835, 10.887], [8.041, 7.208, 4.738], [1.372, 6.479, 2.095], [4.039, 11.606, 0.684], [7.873, 9.122, 2.324], [10.228, 4.747, 9.508], [11.46, 2.345, 11.503], [4.145, 6.702, 0.854], [8.147, 5.851, 1.557], [2.406, 4.071, 0.22], [7.152, 10.778, 11.82], [10.523, 8.956, 5.813]]}}, "structure_relaxed_by_dft": {"cubic_cell_side_angstrom": 12.085, "positions_angstrom": {"Cu": [[0.886, 11.619, 11.94], [10.72, 6.358, 5.62], [9.483, 0.313, 11.542], [8.315, 6.081, 10.822], [0.501, 4.387, 10.356], [5.743, 0.26, 4.716], [6.476, 11.869, 7.04], [10.26, 9.422, 8.297], [11.831, 11.243, 5.198], [5.916, 1.317, 1.674], [6.113, 7.244, 6.751], [0.285, 4.956, 6.758], [9.93, 2.77, 1.763], [3.958, 5.585, 10.665], [4.91, 3.857, 4.568], [7.611, 3.187, 1.646], [4.258, 2.0, 12.025], [10.307, 7.481, 10.201], [11.139, 0.624, 1.477], [0.014, 9.213, 10.327], [5.387, 9.209, 1.423], [6.034, 11.172, 2.677], [4.492, 5.098, 7.033], [6.67, 7.524, 0.115], [9.18, 7.979, 0.244], [0.224, 5.193, 4.058], [3.664, 11.379, 4.074], [1.8, 10.153, 5.037], [6.412, 4.665, 11.57], [11.633, 7.724, 0.23], [6.864, 4.937, 3.671], [9.935, 4.43, 6.869], [6.118, 7.249, 2.717], [9.365, 2.041, 9.637], [0.394, 9.051, 3.261], [2.819, 2.004, 7.729], [8.917, 3.794, 11.682], [10.667, 11.899, 7.15], [6.937, 1.837, 8.588], [2.938, 4.705, 3.04], [7.628, 4.059, 9.309], [10.404, 10.639, 3.35], [1.906, 1.42, 0.889], [1.229, 0.157, 7.856], [7.956, 9.332, 7.004], [3.63, 8.863, 5.934], [9.698, 9.949, 10.642], [11.69, 3.151, 5.42]], "Zr": [[5.16, 2.115, 6.527], [4.538, 6.478, 4.659], [3.657, 11.439, 6.823], [7.133, 1.807, 11.362], [7.085, 4.555, 6.491], [5.121, 4.017, 1.757], [7.662, 8.584, 9.956], [5.49, 9.474, 8.125], [8.418, 0.232, 2.044], [1.903, 9.293, 0.572], [5.972, 9.506, 4.869], [3.346, 8.963, 3.126], [0.64, 2.931, 2.677], [11.194, 5.142, 0.635], [3.644, 1.784, 3.253], [2.09, 1.528, 10.234], [10.459, 1.229, 4.147], [1.661, 6.94, 10.838], [1.385, 7.285, 5.365], [11.481, 11.822, 9.761], [8.877, 6.919, 7.698], [3.196, 7.429, 8.089], [1.48, 1.196, 5.354], [7.326, 2.305, 4.129], [8.386, 11.56, 8.887], [2.284, 4.547, 8.624], [11.895, 2.463, 8.066], [5.953, 6.31, 9.307], [8.389, 11.376, 5.229], [2.579, 10.399, 9.753], [9.692, 4.357, 3.991], [2.425, 4.037, 5.528], [10.546, 7.241, 2.844], [1.167, 11.589, 2.728], [8.895, 1.997, 6.832], [5.197, 12.039, 9.764], [10.732, 10.168, 0.871], [0.874, 9.695, 7.477], [12.051, 6.987, 8.223], [4.835, 3.19, 9.636], [4.564, 8.848, 10.929], [8.1, 7.131, 4.739], [1.413, 6.599, 2.091], [3.982, 11.567, 0.731], [8.064, 9.15, 2.495], [10.21, 4.756, 9.526], [11.428, 2.345, 11.554], [4.119, 6.779, 0.939], [8.167, 5.812, 1.543], [2.333, 4.064, 0.21], [7.163, 10.781, 11.871], [10.574, 8.953, 5.544]]}}, "run_times": ["tight r²SCAN relaxation in our DFT code, 6 runs (100 atoms): 58 to 98 s each on 16 vCPUs (AMD EPYC, Intel Xeon).", "r²SCAN relaxations in our DFT code at a strain of each sign, 19 runs (100 atoms): 62 to 250 s each on 16 vCPUs (AMD EPYC, Intel Xeon)."]}